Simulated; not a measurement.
{"formula": "C9H7N3OS", "space_group": "P-1", "property": "spin–orbit splittings at the band edges", "method": {"name": "r²SCAN with spin–orbit coupling", "program": "dft", "known_error": "In our tests on 11 semiconductors with no atom heavier than tellurium, r²SCAN's split-off energies were typically 5% under the measured ones (in Carrier and Wei, arXiv:cond-mat/0403409), while its gaps are usually too narrow, and its spin splittings have had only one test against measurement (Sakano et al., arXiv:1205.3005)."}, "notes": ["The bands, and so the gap, were made self-consistent with spin–orbit coupling, with no atom moved.", "The crystal has an inversion, which with time reversal keeps every level twofold, so no band's spins are split.", "Coordinates of k are in the reciprocal axes of the conventional cell.", "The remaining notes are on the crystal's structure and ground state.", "In a crystal of molecules, the gap in r²SCAN+rVV10 was typically 35 to 45% narrower than by G₀W₀ in our tests."], "values": {"r²SCAN_gap_without_the_coupling_eV": 2.37, "r²SCAN_gap_with_the_coupling_eV": 2.37, "valence_top_at": "near k = (0.42, 0.29, −0.08)", "conduction_bottom_at": "zone-boundary point k = (0, 0, 0.5)", "valence_spin_splitting_meV": 0, "valence_spin_splitting_coefficient_α_eV_Å": 0, "conduction_spin_splitting_meV": 0, "conduction_spin_splitting_coefficient_α_eV_Å": 0}, "structure": {"cell": {"a": 6.599, "b": 7.873, "c": 9.298, "alpha": 70.05, "beta": 78.97, "gamma": 72.08}, "sites": [["C", "2i", 0.0086, 0.3848, 0.3276], ["C", "2i", 0.1443, 0.109, 0.8192], ["C", "2i", 0.2738, 0.0934, 0.6851], ["C", "2i", 0.2962, 0.3048, 0.1341], ["C", "2i", 0.3536, 0.3649, 0.2533], ["C", "2i", 0.3835, 0.2119, 0.8969], ["C", "2i", 0.4336, 0.2719, 0.0134], ["C", "2i", 0.4675, 0.1399, 0.658], ["C", "2i", 0.4756, 0.8011, 0.2348], ["H", "2i", -0.0057, 0.0695, 0.8463], ["H", "2i", 0.1871, 0.5217, 0.5038], ["H", "2i", 0.2229, 0.0452, 0.6054], ["H", "2i", 0.3071, 0.5939, 0.6233], ["H", "2i", 0.3266, 0.7624, 0.2522], ["H", "2i", 0.4282, 0.8683, 0.4462], ["H", "2i", 0.4085, 0.7079, 0.9949], ["O", "2i", 0.4624, 0.6322, 0.7409], ["N", "2i", 0.184, 0.4143, 0.3536], ["N", "2i", 0.1746, 0.5838, 0.588], ["N", "2i", 0.1958, 0.1675, 0.9222], ["S", "2i", 0.0312, 0.2936, 0.1731]], "relaxed_in": "r²SCAN+rVV10", "starting_structure": "a measured one from the Crystallography Open Database"}, "ground_state": {"method": "r²SCAN+rVV10", "program": "dft", "energy_above_hull_meV_per_atom": 208, "magnetic_order": "none"}, "notes_on_the_results": {"notes": ["Without the coupling, neither edge is a threefold level that lies clear of the other bands, so no split-off energy is given.", "The remaining notes are on the crystal's structure and ground state.", "Its volume ends 7% smaller than in the measured structure from which it began. The calculation leaves out thermal and zero-point expansion."]}, "run_times": {"this_property": ["r²SCAN single point, 2 runs (42 atoms): 6 s (24 k-points) and 19 s (100 k-points) on 16 vCPUs (Intel Xeon).", "r²SCAN single point with band energies, 3 runs (42 atoms, 24 k-points): from 17 s (bands at 30 k-points) to 34 s (bands at 117 k-points) on 16 vCPUs (Intel Xeon), summing to 69 s.", "r²SCAN+SOC single point with band energies (42 atoms, 24 k-points, with a search for the band edges over many further k-points): 27 s on 16 vCPUs (Intel Xeon).", "Together these used 32 vCPU-minutes."]}}